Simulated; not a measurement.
{"formula": "C15H11N3O3", "space_group": "Cc", "property": "refractive index and optical absorption", "method": {"name": "r²SCAN+rVV10 by independent particles, moved to HSE06's gap, without excitons, local fields, phonons or spin–orbit coupling", "program": "dft", "known_error": "In our tests on three crystals of molecules or rare-gas atoms the refractive index was 6 to 9% too high, partly because their relaxed cells are denser than the measured ones."}, "notes": ["Local fields, which are strong in a molecule or a molecular ion, would lower the index most along its bonds, and can halve the birefringence, though they hardly changed a carbonate's.", "The onsets rest on HSE06's gap, which is too narrow in such crystals, and leave out excitons, which lower a real edge and so take back much of that error, or reverse it. In our two tests, that gap lay 0.3 and 0.4 eV above the measured edge of absorption.", "Coordinates of k are in the reciprocal axes of the conventional cell."], "caution": "The crystal's structure or ground state is in some doubt; see the notes after the results.", "values": {"refractive_index_at_long_wavelengths": 1.91, "electronic_permittivity": 3.64, "refractive_index_at_589_nm": 2.03, "refractive_index_at_589_nm_by_polarisation": {"at 40° from c": 1.69, "along b": 1.87, "at 32° from a": 2.46}, "birefringence_at_long_wavelengths": 0.572, "birefringence_at_589_nm": 0.776, "abbe_number": null, "onset_of_direct_absorption_at_1_per_μm_eV": 2.72, "onset_above_band_gap_eV": 0.01, "onset_of_direct_absorption_at_10_per_μm_eV": 2.76, "direct_absorption_at_589_nm_per_μm": 0, "efficiency_of_an_ideal_solar_cell_0.5_μm_thick_by_direct_absorption_percent": 7.7}, "structure": {"cell": {"a": 13.214, "b": 4.643, "c": 20.288, "beta": 98.03}, "sites": [["C", "4a", 0, 0.0538, 0], ["C", "4a", 0.0054, 0.2184, 0.7815], ["C", "4a", 0.0287, 0.4503, 0.8252], ["C", "4a", 0.0539, 0.4034, 0.5869], ["C", "4a", 0.0815, 0.1109, 0.7451], ["C", "4a", 0.0974, 0.0697, 0.5043], ["C", "4a", 0.1243, 0.297, 0.5487], ["C", "4a", 0.1488, 0.0269, 0.7153], ["C", "4a", 0.2294, 0.1158, 0.4312], ["C", "4a", 0.3351, 0.2964, 0.3128], ["C", "4a", 0.36, 0.07, 0.3573], ["C", "4a", 0.407, 0.4012, 0.2753], ["C", "4a", 0.4295, 0.4477, 0.0379], ["C", "4a", 0.4568, 0.2179, 0.0805], ["C", "4a", 0.4569, 0.0543, 0.8626], ["H", "4a", 0.0738, 0.4243, 0.1223], ["H", "4a", 0.1035, 0.5483, 0.8296], ["H", "4a", 0.1585, 0.2581, 0.9527], ["H", "4a", 0.2004, 0.3873, 0.5546], ["H", "4a", 0.2072, 0.0445, 0.1875], ["H", "4a", 0.2592, 0.3886, 0.3065], ["H", "4a", 0.2911, 0.2621, 0.9044], ["H", "4a", 0.3533, 0.5359, 0.0335], ["H", "4a", 0.3872, 0.4229, 0.7409], ["H", "4a", 0.4755, 0.2332, 0.8964], ["H", "4a", 0.4797, 0.2716, 0.4652], ["O", "4a", 0.2314, 0.3821, 0.4331], ["O", "4a", 0.2979, 0.2242, 0.1149], ["O", "4a", 0.4041, 0.1115, 0.6532], ["N", "4a", 0.1651, 0.0449, 0.9643], ["N", "4a", 0.2897, 0.0453, 0.8965], ["N", "4a", 0.3817, 0.1029, 0.1189]], "relaxed_in": "r²SCAN+rVV10", "starting_structure": "a measured one from the Crystallography Open Database"}, "ground_state": {"method": "r²SCAN+rVV10", "program": "dft", "energy_above_hull_meV_per_atom": 355, "magnetic_order": "none"}, "notes_on_the_results": {"notes": ["Every transition is moved up by 0.75 eV, which makes the least direct gap 2.72 eV, as in HSE06. That is also its band gap, to within 0.02 eV.", "The transition across r²SCAN+rVV10's least direct gap, at the zone-boundary point k = (0.5, 0.5, −0.5), is weak: its Kane energy 2|p|²/m is 0.06 eV, as a mean over polarisations. The first transition at that point whose mean Kane energy is 1 eV or more lies 1.70 eV higher. But absorption is strong just above that gap, so the transition across the least direct gap doesn't describe the edge.", "Some polarisation reaches 1 per μm at 2.72 eV, and at 3.57 eV all of them do, a spread of 0.85 eV. The first polarisation lies at 39° from a and the last at 42° from c, 85° apart. In between, the strongest absorption falls back to 0.00 per μm, at 3.26 eV.", "Up to 10 eV, the mean ε₂, smoothed by 0.1 eV, has 6 peaks, of which the lowest in energy and the most prominent are 1.6 at 2.9 eV, 3.2 at 3.7 eV, 7.7 at 4.5 eV and 3.4 at 7.9 eV.", "The mean index rises by 0.1799 from 656 to 486 nm, for an Abbe number of 5.8, which doesn't count, since the crystal absorbs at or near those wavelengths.", "Sunlight (AM1.5G) offers 3.9 mA/cm² above the band gap of 2.71 eV, of which a film 500 nm thick on a mirror, with no reflection at its front, absorbs 3.5. With only the radiative loss of a perfect absorber with that gap, a film's efficiency would be 7.7%.", "The remaining notes are on the crystal's structure and ground state.", "Its volume ends 7% smaller than in the measured structure from which it began. The calculation leaves out thermal and zero-point expansion.", "In our tests on crystals of molecules, so narrow a gap in r²SCAN+rVV10 was typically 25 to 40% narrower than HSE06's, which may itself be too narrow."]}, "run_times": {"this_property": ["HSE06 single point with band energies (64 atoms, 15 k-points, bands at 6 k-points): 2.1 min on 16 vCPUs (Intel Xeon).", "r²SCAN+rVV10 single point with independent-particle optics (64 atoms, 36 k-points, 256 bands, k·p interpolation between the k-points): 53 s on 16 vCPUs (Intel Xeon).", "r²SCAN+rVV10 single point with independent-particle optics (64 atoms, 36 k-points, 1 k-point for the optics, 82 empty bands): 76 s on 16 vCPUs (Intel Xeon).", "Together these used 67 vCPU-minutes."]}}